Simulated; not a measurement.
{"formula": "Cu3GeO2(PO4)2", "space_group": "P2_1/m", "property": "refractive index and optical absorption", "method": {"name": "r²SCAN by independent particles, moved to HSE06's gap, without excitons, local fields, phonons or spin–orbit coupling", "program": "dft", "known_error": "We have no test on magnets, and in our tests on 54 other crystals with direct gaps over 1.2 eV, it missed the refractive index measured below the gap by 3% on average."}, "notes": ["The onsets share the error of HSE06's gap. In our tests on nine magnetic oxides of copper, HSE06's gap was always wider than the measured one, by 1.4 eV on average.", "The remaining notes are on the crystal's structure and ground state.", "r²SCAN can choose the wrong magnetic order, or give one to a crystal that really has none."], "caution": "Some of these results are doubtful; see the notes after them.", "values": {"refractive_index_at_long_wavelengths": 1.79, "electronic_permittivity": 3.2, "refractive_index_at_589_nm": 1.83, "refractive_index_at_589_nm_by_polarisation": {"at 29° from a": 1.75, "along b": 1.86, "at 43° from c": 1.87}, "birefringence_at_long_wavelengths": 0.1, "birefringence_at_589_nm": 0.116, "abbe_number": 29, "onset_of_direct_absorption_at_1_per_μm_eV": 4.23, "onset_above_band_gap_eV": 0.03, "onset_of_direct_absorption_at_10_per_μm_eV": 4.29, "direct_absorption_at_589_nm_per_μm": 0, "efficiency_of_an_ideal_solar_cell_0.5_μm_thick_by_direct_absorption_percent": 0.0}, "structure": {"cell": {"a": 4.665, "b": 8.295, "c": 9.607, "beta": 104.33}, "sites": [["Cu", "2a", 0, 0, 0], ["Cu", "4f", 0.0562, 0.0656, 0.3326], ["Ge", "2e", 0.313, 0.25, 0.8235], ["P", "2e", 0.5032, 0.25, 0.1323], ["P", "2e", 0.5927, 0.25, 0.5464], ["O", "2e", 0.2967, 0.25, 0.43], ["O", "2e", 0.52, 0.25, 0.6966], ["O", "2e", 0.605, 0.25, 0.9859], ["O", "2e", 0.7947, 0.25, 0.2501], ["O", "4f", 0.1129, 0.0749, 0.8271], ["O", "4f", 0.232, 0.5984, 0.4657], ["O", "4f", 0.325, 0.0978, 0.1387]], "relaxed_in": "r²SCAN", "starting_structure": "a calculated one from the Materials Project"}, "ground_state": {"method": "r²SCAN", "program": "dft", "energy_above_hull_meV_per_atom": 17, "magnetic_order": "antiferromagnetic"}, "notes_on_the_results": {"notes": ["Every transition is moved up by 2.64 eV, which makes the least direct gap 4.23 eV, as in HSE06. The band gap in HSE06 is 4.20 eV, and without phonons nothing is absorbed between the two.", "The transition across r²SCAN's least direct gap is weak: its Kane energy 2|p|²/m is 0.03 eV, as a mean over polarisations. No transition at that point up to 3.0 eV higher has a mean Kane energy of 1 eV. But absorption is strong just above that gap, so the transition across the least direct gap doesn't describe the edge.", "The polarisations' onsets lie close together: their spread, from where one reaches 1 per μm to where all do, is 0.02 eV.", "Up to 11 eV, the mean ε₂, smoothed, has peaks of 2.6 at 4.8 eV, 1.0 at 6.6 eV and 1.5 at 8.2 eV.", "The shift exceeds the gap that it corrects, so the strength of the absorption near the edge is uncertain. Where that absorption is strong, the index is uncertain too, even at long wavelengths. In a magnet one shift for all transitions is crude, and those within an ion's own shell, which colour many such crystals, are missing. Local fields, which are strong in a molecule or a molecular ion, would lower the index most along its bonds, and can halve the birefringence.", "The remaining notes are on the crystal's structure and ground state.", "Without a U, the gap in r²SCAN of a compound with moments on an open d shell can be several times too narrow."]}, "run_times": {"this_property": ["HSE06 single point with band energies (64 atoms, 8 k-points, bands at 3 k-points, spin-polarised): 1.8 min on 32 vCPUs (AMD EPYC).", "r²SCAN single point with independent-particle optics, 2 runs (64 atoms, 60 k-points, spin-polarised): 97 s (1 k-point for the optics, 85 empty bands) and 94 min (166 empty bands) on 16 vCPUs (AMD EPYC).", "Together these used 27 vCPU-hours."]}}